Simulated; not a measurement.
{"step": "MoF6* → MoF5* + F*", "covered_by": "B*, 18 in the cell, or 16.2 a nm²", "face": "Mo(321)", "about": "Part of a network of reactions for the thermal atomic layer deposition of Mo on itself. The slab was cut from the crystal at rev-vdW-DF2's lattice (a = 3.149 Å), and is 8.2 Å thick, with its lowest 45% of atoms held. It has narrow (110) terraces, between close-packed steps. In rev-vdW-DF2's tests of this slab with Cl, CO and an adatom, a finer k-mesh than the energies' moved an energy of adsorption by up to 0.02 eV (0.9%), a wider cell (where the site was the same) by 0.010 eV (0.5%), and more held layers by 0.007 eV (0.4%), where the percentages are of those energies' mean size.", "method": "Plane-wave PAW DFT in our DFT code. rev-vdW-DF2 made the structures and vibrations, from starts that learned potentials proposed, and r²SCAN+rVV10, optB88-vdW and RPBE are single points on those structures. optB88-vdW is close kin to rev-vdW-DF2, so their agreement shows little. RPBE has no dispersion, so it binds large fragments too weakly, to the slab and to each other. A star marks what is adsorbed. Energies are electronic, with no zero-point energy unless they say so. PET-MAD ran with D3 dispersion. The slab is Mo66, with its lowest 30 atoms held, in a cell of 1.11 nm² by 27.5 Å, with a dipole correction. Its k-mesh is 2×2 shifted for structures and 3×3 for energies, which are extrapolated from a Gaussian smearing of 0.2 eV. Each energy had a search for lower electronic states. rev-vdW-DF2's also tested for a magnet, and the other methods have spin only where it found one. In a bond or a structure the slab's atoms are marked (s) and the layer's (l), and z is from the slab's highest atom under the layer alone. Atoms count as bonded within 1.22 times the sum of their covalent radii plus 0.1 Å, and hollows of different stacking aren't told apart. Wavenumbers are with the slab held still, so by the reduced mass the stretch of a bond to one of its atoms is too low, by up to about half where that atom is much the lighter. The layer is held still too, so the stretch of a heavy atom's bond to one of its light atoms can be several times too low. The layer serves as the surface. Its atoms stay near their places in the lowest arrangement found in which all touch the slab, and none of the slab's moves by over about 1.8 Å. Each energy is taken against that layer alone. Whatever the equation names is added to the whole layer. Whether such a layer would form, or last at a process's temperature, isn't tested here. Each reactant and product is at its lowest found, in a cell of its own with the whole layer. But MoF6* was sought by landing the free molecule, so a lower form may lie behind a barrier. A path may pass through such a form, and the values still count from the given one.", "the_layer_alone_in_rev-vdW-DF2": {"copies_by_their_bonds": {"B to 3 Mo": 10, "B to 4 Mo": 6, "B to 5 Mo": 2}, "contacts_of_bonding_length_between_copies": {"B–B": 26}, "it_rebuilds_the_face": "It moves atoms of the slab by up to about 1.2 Å."}, "search": "The learned potential PET-MAD began 18 scans and 40 guesses with the bonds half made, and refined the lowest. DFT tried 4 of its lowest paths, and a lower one may exist. Moves between sites are taken to be faster than the step.", "known_errors": ["Against 15 barriers of small molecules on Ru, Rh, Ir and NiAl, derived from measurements (three are those of functionals that match molecular beams, one of them RPBE), the mean absolute error was 0.41 eV (46% of the mean size) in rev-vdW-DF2, 0.50 (55%) in r²SCAN+rVV10, 0.35 (39%) in optB88-vdW and 0.16 (18%) in RPBE. On average rev-vdW-DF2 put the 7 from the gas 0.56 eV (77%) too low, the 5 splittings on the surface 0.29 eV (31%) too low and the 3 recombinations 0.28 eV (22%) too high. In rev-vdW-DF2, 29 differences between them of over 0.2 eV (0.87 on average) were 58% off, and 86% had the right sign. So rev-vdW-DF2 missed our pass mark (0.2 eV and 25%, with differences under 50% off and 85% right in sign). RPBE met it. Trends between faces are barely tested. No measured case had a halogen, a precursor or a large ligand, or was on Mo or a silicide.", "In all 26 whole reactions that were checked against tabulated enthalpies (of metal halides, carbonyls and RuO₄), all four methods put the way from the gaseous precursor to the film too far uphill, by a mean 1.6 to 1.9 eV a molecule (47% to 57% of the mean size). Their spread doesn't show this error, and how it's shared among the steps is unknown.", "That check is of clean faces. Among spectators only two values were checked, water's binding among O on Ru and CO's barrier to burning among O on Rh (with 0.44 of a layer, against the measured 0.5), and the mean absolute error was 0.18 eV (20% of the mean size) in rev-vdW-DF2, 0.33 (37%) in r²SCAN+rVV10, 0.18 (21%) in optB88-vdW and 0.27 (30%) in RPBE. These are too few for a pass.", "A lower arrangement may exist. A fragment that is no step's reactant has seldom had such a start.", "Of 161 random states and tops on covered faces, a search twice as long from another seed found one lower by over 0.1 eV for 29 (18%), by 1.12 eV at most, and only a higher one for 25. It found one for 1 of the 2 that had none.", "In 14 random cases with no spin in the narrower cells, VASP's r²SCAN+rVV10 gave the saddles' heights over their two ends within 0.008 eV of this program's on average (1.0% of their mean size), and 0.04 eV at worst."], "outcome": "The top is a saddle that was converged on DFT's forces, with a negative curvature along its mode. DFT relaxations from its two sides gave the structures before and after it. Those could stop at 0.05 eV/Å, so either may be a shelf and no true minimum. It's the highest point of a path of several stages, not all of which DFT followed.", "top_above_the_reactants_eV": {"covered": {"r²SCAN+rVV10": 1.07, "optB88-vdW": 0.99, "RPBE": 1.25}}, "top_above_the_free_molecule_eV": {"covered": {"r²SCAN+rVV10": -1.5, "optB88-vdW": -1.25, "RPBE": 0.17, "signs": "differ, but only by RPBE's"}}, "rates": {"about": "By transition-state theory, at kT/h over the highest in free energy of the top and the two sides, with no tunnelling, diffusion or count of equivalent paths. Where two fragments meet, a constant is per site, and is to be multiplied by both coverages. The adsorbate's atoms vibrate harmonically on a rigid slab, with imaginary modes and those under 50 cm⁻¹ raised to that, which understates the entropy of what is loosely bound. They leave out the layer's own vibrations and the entropy of its arrangements. The products apart have no energy here, so no rise to them is counted.", "°C": [200, 300, 400], "forward": {"rev-vdW-DF2_zero_point_change_to_the_top_eV": 0.01, "rev-vdW-DF2_prefactor_over_the_top_at_300_°C_per_s": "6.0e+11", "log10_rate_constant_per_s": {"rev-vdW-DF2": [1.2, 3.1, 4.4], "r²SCAN+rVV10": [0.3, 2.3, 3.7], "optB88-vdW": [1.1, 3.0, 4.3], "RPBE": [-1.6, 0.7, 2.4], "range": [2.8, 2.4, 2.0], "range_without_RPBE": [0.9, 0.8, 0.7]}}, "from_the_gas": {"about": "Of an ideal gas that is trapped at every collision, and then either leaves or takes this step, on 15 sites a nm².", "collisions_per_site_and_s_at_10_Pa": [5600.0, 5100.0, 4700.0], "log10_chance_per_collision": {"rev-vdW-DF2": [0.0, 0.0, 0.0], "r²SCAN+rVV10": [0.0, 0.0, 0.0], "optB88-vdW": [0.0, 0.0, 0.0], "RPBE": [-6.2, -5.8, -5.4], "range": [6.2, 5.8, 5.4], "range_without_RPBE": [0.0, 0.0, 0.0]}}}, "in_rev-vdW-DF2": {"apart": {"MoF6*": "F to 1 B; F to 1 Mo (×2)"}, "along_the_path": {"before": {"eV_against_the_top_on_the_structures_mesh": -0.02, "parting_Mo1–F5_Å": 2.19, "bonded": "Mo to 1 B and 2 Mo; F to 1 Mo; F to 1 B; F to 2 Mo"}, "top": {"eV_against_the_top_on_the_structures_mesh": 0.0, "parting_Mo1–F5_Å": 2.47, "bonded": "Mo to 1 B and 2 Mo; F to 1 Mo; F to 1 B; F to 2 Mo"}, "after": {"eV_against_the_top_on_the_structures_mesh": -0.62, "parting_Mo1–F5_Å": 3.52, "bonded": "Mo to 1 B and 2 Mo; F to 1 Mo; F to 1 B; F to 3 Mo"}}, "at_the_top": {"bonds_to_the_slab_Å": {"Mo1–B(l)": [2.72], "Mo1–Mo(s)": [2.8, 3.26], "F2–Mo(s)": [2.04], "F3–B(l)": [1.47], "F5–Mo(s)": [2.2, 2.24]}, "own_bonds_Å": {"Mo1–F2": 2.16, "Mo1–F3": 2.21, "Mo1–F4": 1.86, "Mo1–F5": 2.47, "Mo1–F6": 1.85, "Mo1–F7": 1.86}, "bader_charge_e": -1.62, "bader_charges_e": {"Mo1": 2.21, "F2": -0.67, "F3": -0.81, "F4": -0.54, "F5": -0.71, "F6": -0.55, "F7": -0.57}, "work_function_eV": {"the_layer_alone": 5.0, "with_it": 6.07}, "moment_of_the_cell_μB": 1.12, "wavenumbers_cm-1": "93i 49 60 92 117 123 148 180 205 215 231 242 255 327 344 377 437 525 626 645 663", "structure_Å": "Mo1 0.00 0.00 2.46; F2 2.11 0.18 2.03; F3 -0.42 -2.10 1.88; F4 0.89 -0.99 3.76; F5 -1.85 0.79 1.03; F6 -1.62 -0.28 3.31; F7 0.17 1.76 3.02; Mo(s) -0.12 0.38 -0.31; Mo(s) 2.21 -0.58 0.14; B(l) 0.20 -1.94 0.56; Mo(s) -2.02 2.43 -0.42"}}, "notes": ["On the clean face's lowest proposed path DFT found no saddle, as it only falls towards the products, so there is no top to compare.", "MoF6* is taken as it lands from the gas, with no full bond from its Mo to the slab. A form with one may be much lower, and may be the one in which it lands on another face."], "notes_on_the_results": {"doubts": ["The top moves an atom of the slab or the layer by 0.93 Å, so it doesn't simply lie on the face as that was cut."]}, "run_times": ["a search for a fragment's layers with the learned potential PET-MAD (92 atoms): 2,033 s on 16 vCPUs (AMD EPYC).", "anneals by molecular dynamics, and relaxations with a learned potential, and not DFT (84 atoms): 122 s on one shared H100.", "relaxations with a learned potential, and not DFT (84 atoms): 2 s on one shared H100.", "rev-vdW-DF2 relaxation of a slab in our DFT code, 5 runs (84 atoms): 94 to 237 s each on 16 vCPUs (AMD EPYC, Intel Xeon).", "rev-vdW-DF2 single point on a slab in our DFT code, with a search for lower electronic states, 4 runs (84 to 91 atoms): 67 to 820 s each on 16 vCPUs (Intel Xeon).", "a search for a fragment's poses with the learned potential PET-MAD (91 atoms): 730 s on 16 vCPUs (AMD EPYC).", "a search for a step's saddles with the learned potential PET-MAD (91 atoms): 1,201 s on 16 vCPUs (AMD EPYC).", "rev-vdW-DF2 search for a saddle and its ends in our DFT code, with the learned potential PET-MAD choosing the steps (91 atoms): 8,717 s on 16 vCPUs (AMD EPYC).", "r²SCAN+rVV10 single point on a slab in our DFT code, with a search for lower electronic states, 2 runs (84 to 91 atoms): 250 to 3,768 s each on 16 vCPUs (AMD EPYC, Intel Xeon).", "optB88-vdW single point on a slab in our DFT code, with a search for lower electronic states, 2 runs (84 to 91 atoms): 102 to 683 s each on 16 vCPUs (AMD EPYC, Intel Xeon).", "RPBE single point on a slab in our DFT code, with a search for lower electronic states, 2 runs (84 to 91 atoms): 118 to 867 s each on 16 vCPUs (Intel Xeon).", "rev-vdW-DF2 force constants of an adsorbate by finite differences in our DFT code, 2 runs (91 atoms): 592 to 2,176 s each on 16 vCPUs (AMD EPYC, Intel Xeon)."]}